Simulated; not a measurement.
{"material": "amorphous Ho₀.₆Al₀.₄O₁.₅ on 3C-SiC", "family": "amorphous insulators on silicon, germanium and other cubic channels", "design": {"channel": "3C-SiC", "host": "Ho", "guest": "Al", "share": 0.4, "nitrogen": 0}, "what": "one cell of amorphous Ho₀.₆Al₀.₄O₁.₅", "formula": "Al17Ho25O63", "method": "Quenched from the melt with the learned potential PET-MAD, which also gave the vibrations, and relaxed with its cell in r²SCAN (our DFT code). The gap with vibrations is from one snapshot, so its difference from the gap at rest is noisy. A gap is at Γ. It passes over one filled level for every 20 anions, and up to as many empty ones that are spread over fewer than ten atoms. The optical permittivity is from r²SCAN in VASP.", "check_against_measurements": {"summary": "This method failed its check, against internal photoemission from one group on 12 channels and photoemission from seven groups on silicon. Between channels, a change in the insulator's conduction edge over the channel's valence edge was 0.68 eV off (root mean square), where 0.5 was allowed and predicting no change gives 0.70. A change of insulator was 0.69 eV off for electrons, against 0.64, and 0.87 for holes, against 0.92. Without silica, both were about twice as far off as predicting no change. Against internal photoemission, the conduction edges of insulators other than silica lay 0.5 eV too low on silicon, on average, and 0.5 eV too high on germanium. Barriers for holes were 0.7 eV too high on average, and Al₂O₃'s and HfO₂'s on silicon 0.9 to 2.3 eV too high. Nine of the alloy channels weren't compared, SiGe among them. The channel's gap, which the barrier for electrons subtracts, is unchecked, as are the density, the permittivity and the bonds.", "properties": {}}, "known_limit": "Where our DFT code holds a lanthanide's 4f shell in the core, it uses pslibrary's PAW files with an added f projector. That projector was set by agreement with VASP, so a repeat in VASP isn't wholly independent.", "caveats": ["The learned potential treated Ho as Y. DFT has Ho with its 4f shell in the core, so the edges leave out any 4f levels.", "By our own rule, a cell is partly crystallised if its cations' strongest Bragg peak is over half a perfect crystal's. Glassy ones have 0.15 to 0.4 of it, and some lie between.", "The hybrid's gaps of these glasses can miss those of real films by about 2 eV either way. Silica's is 9.9 eV against a measured 8.9 (Afanas'ev and Stesmans, 2000)."], "quench_ps": 13.8, "partly_crystallised": false, "density_g_cm3": 6.693, "optical_permittivity_zz": 3.451, "gap_ev": {"r2scan": 4.115, "hse06": 5.13, "dielectric_dependent_pbe0": 6.234, "dielectric_dependent_pbe0_with_vibrations": 5.861}, "cations": {"Al": {"anions_around": 4.294, "median_bond_angstrom": 1.782}, "Ho": {"anions_around": 6.48, "median_bond_angstrom": 2.302}}, "largest_force_left_ev_angstrom": 0.034, "structure_from_learned_potential": {"lattice_angstrom": [[11.224, 0.0, 0.0], [0.0, 11.224, 0.0], [0.0, 0.0, 11.224]], "sites_fractional": [["Al", 0.1371, 0.3879, 0.9474], ["O", 0.8714, 0.8518, 0.6968], ["O", 0.8257, 0.4955, 0.3009], ["Al", 0.4671, 0.7682, 0.7742], ["Ho", 0.3164, 0.9885, 0.5905], ["O", 0.1464, 0.5636, 0.5412], ["O", 0.2587, 0.3417, 0.5153], ["Ho", 0.2868, 0.6196, 0.9321], ["O", 0.1867, 0.7094, 0.7543], ["O", 0.6287, 0.1382, 0.662], ["O", 0.8016, 0.0838, 0.9434], ["O", 0.4826, 0.4506, 0.4701], ["O", 0.8108, 0.3449, 0.7723], ["O", 0.5634, 0.9442, 0.3821], ["Ho", 0.4691, 0.9043, 0.0022], ["Al", 0.328, 0.7666, 0.2513], ["Ho", 0.9778, 0.5148, 0.4432], ["O", 0.9066, 0.1103, 0.714], ["Al", 0.5129, 0.6556, 0.1799], ["Ho", 0.8166, 0.2381, 0.5967], ["O", 0.3384, 0.4383, 0.2301], ["Al", 0.1999, 0.4088, 0.1688], ["Ho", 0.434, 0.2823, 0.5663], ["Ho", 0.8996, 0.3556, 0.174], ["O", 0.1177, 0.2654, 0.8187], ["O", 0.1948, 0.8326, 0.5402], ["O", 0.0358, 0.8731, 0.1811], ["Ho", 0.8331, 0.796, 0.5152], ["O", 0.1574, 0.0813, 0.5266], ["O", 0.4429, 0.8491, 0.6425], ["O", 0.2056, 0.4716, 0.8335], ["O", 0.0949, 0.4133, 0.2867], ["Al", 0.6151, 0.0403, 0.5108], ["Al", 0.7127, 0.3662, 0.8915], ["O", 0.8869, 0.6185, 0.5708], ["Ho", 0.932, 0.2166, 0.8866], ["O", 0.9587, 0.9286, 0.4731], ["O", 0.6725, 0.9078, 0.5806], ["O", 0.3647, 0.6371, 0.5579], ["Ho", 0.25, 0.1304, 0.866], ["Al", 0.9212, 0.7802, 0.8251], ["O", 0.3071, 0.9121, 0.2986], ["Al", 0.1974, 0.1406, 0.1086], ["Ho", 0.7666, 0.532, 0.6831], ["Ho", 0.1159, 0.2271, 0.4075], ["Ho", 0.0644, 0.6837, 0.1368], ["O", 0.3519, 0.8189, 0.8734], ["Al", 0.8106, 0.1419, 0.3088], ["O", 0.3899, 0.1669, 0.7314], ["O", 0.4823, 0.4109, 0.7038], ["Ho", 0.6516, 0.4142, 0.3542], ["Ho", 0.725, 0.9622, 0.7912], ["Al", 0.1864, 0.8367, 0.85], ["Ho", 0.1029, 0.8668, 0.3634], ["O", 0.0337, 0.8869, 0.8515], ["O", 0.5746, 0.2899, 0.8818], ["O", 0.4513, 0.6918, 0.323], ["O", 0.4455, 0.61, 0.7872], ["O", 0.1638, 0.5171, 0.0618], ["O", 0.5665, 0.5092, 0.1876], ["O", 0.9949, 0.3638, 0.0056], ["O", 0.8661, 0.6352, 0.8308], ["O", 0.5948, 0.807, 0.8576], ["O", 0.2279, 0.1568, 0.2599], ["O", 0.5584, 0.0497, 0.8934], ["O", 0.7999, 0.0335, 0.1941], ["O", 0.7365, 0.3999, 0.5272], ["O", 0.6116, 0.7576, 0.1128], ["Ho", 0.6509, 0.1629, 0.067], ["O", 0.8223, 0.844, 0.9358], ["O", 0.0725, 0.107, 0.015], ["Ho", 0.9407, 0.965, 0.0438], ["Ho", 0.7278, 0.6779, 0.9685], ["O", 0.4597, 0.1109, 0.4792], ["O", 0.6113, 0.6316, 0.6064], ["Ho", 0.3017, 0.5235, 0.4036], ["O", 0.7294, 0.2644, 0.2507], ["O", 0.2026, 0.6849, 0.2921], ["O", 0.7186, 0.7327, 0.3513], ["O", 0.8597, 0.6582, 0.1197], ["O", 0.9626, 0.6937, 0.3443], ["O", 0.2202, 0.2934, 0.0557], ["O", 0.5488, 0.0078, 0.1468], ["Al", 0.2192, 0.6927, 0.6054], ["Ho", 0.1437, 0.3983, 0.6657], ["O", 0.4967, 0.255, 0.1641], ["O", 0.3136, 0.0555, 0.0387], ["Ho", 0.4162, 0.0772, 0.2737], ["O", 0.2135, 0.9778, 0.7599], ["Al", 0.4795, 0.5462, 0.6203], ["O", 0.772, 0.3179, 0.023], ["Al", 0.8293, 0.6511, 0.2719], ["Al", 0.4575, 0.4018, 0.1315], ["Ho", 0.5373, 0.7722, 0.4889], ["Al", 0.5008, 0.4645, 0.8518], ["O", 0.7412, 0.118, 0.4474], ["O", 0.4265, 0.4655, 0.9891], ["O", 0.9521, 0.2052, 0.3019], ["O", 0.3844, 0.7226, 0.1084], ["Al", 0.5375, 0.1649, 0.7907], ["O", 0.9972, 0.3373, 0.5469], ["O", 0.1568, 0.7537, 0.987], ["Ho", 0.6759, 0.8933, 0.2383], ["Ho", 0.0296, 0.9776, 0.6521], ["O", 0.6542, 0.5103, 0.8726]]}, "structure_after_r2scan": {"lattice_angstrom": [[11.338, 0.105, 0.069], [0.105, 11.155, -0.139], [0.069, -0.139, 10.968]], "sites_fractional": [["Al", 0.1339, 0.3933, 0.9447], ["O", 0.8783, 0.8538, 0.6947], ["O", 0.8214, 0.4907, 0.2979], ["Al", 0.4673, 0.7669, 0.7731], ["Ho", 0.3185, 0.9876, 0.5919], ["O", 0.1429, 0.568, 0.5379], ["O", 0.2531, 0.3422, 0.5175], ["Ho", 0.2852, 0.6229, 0.9351], ["O", 0.1807, 0.7128, 0.7592], ["O", 0.6342, 0.1293, 0.6649], ["O", 0.8042, 0.0821, 0.9338], ["O", 0.4777, 0.4479, 0.4687], ["O", 0.8113, 0.3436, 0.7699], ["O", 0.5645, 0.9407, 0.3837], ["Ho", 0.4658, 0.9074, 0.0029], ["Al", 0.3281, 0.7669, 0.2514], ["Ho", 0.9785, 0.5166, 0.4387], ["O", 0.9264, 0.1212, 0.7055], ["Al", 0.5126, 0.6527, 0.1787], ["Ho", 0.8203, 0.2353, 0.593], ["O", 0.3336, 0.4349, 0.2317], ["Al", 0.1975, 0.4089, 0.1676], ["Ho", 0.4259, 0.2837, 0.566], ["Ho", 0.9014, 0.3493, 0.1749], ["O", 0.1173, 0.2712, 0.8152], ["O", 0.197, 0.8352, 0.5423], ["O", 0.0325, 0.8823, 0.1897], ["Ho", 0.8405, 0.7967, 0.5094], ["O", 0.1616, 0.0693, 0.5071], ["O", 0.4461, 0.8506, 0.6406], ["O", 0.205, 0.4763, 0.8318], ["O", 0.0893, 0.4074, 0.2843], ["Al", 0.618, 0.0367, 0.5141], ["Al", 0.7142, 0.3648, 0.8934], ["O", 0.8787, 0.6167, 0.5672], ["Ho", 0.9336, 0.2179, 0.8843], ["O", 0.9626, 0.9304, 0.4732], ["O", 0.6771, 0.9008, 0.5807], ["O", 0.3605, 0.6346, 0.5655], ["Ho", 0.2518, 0.1419, 0.865], ["Al", 0.9239, 0.7783, 0.8234], ["O", 0.3158, 0.9167, 0.2961], ["Al", 0.195, 0.1388, 0.1082], ["Ho", 0.762, 0.5287, 0.6795], ["Ho", 0.1134, 0.2289, 0.4087], ["Ho", 0.0619, 0.6916, 0.148], ["O", 0.3503, 0.821, 0.8723], ["Al", 0.8127, 0.1367, 0.3072], ["O", 0.3932, 0.1664, 0.7323], ["O", 0.4851, 0.4078, 0.7045], ["Ho", 0.6502, 0.4091, 0.3524], ["Ho", 0.7204, 0.9541, 0.792], ["Al", 0.1864, 0.8426, 0.8577], ["Ho", 0.118, 0.8982, 0.366], ["O", 0.0323, 0.8882, 0.8568], ["O", 0.5784, 0.2896, 0.8851], ["O", 0.4472, 0.6885, 0.3259], ["O", 0.446, 0.6094, 0.7919], ["O", 0.1628, 0.5212, 0.0648], ["O", 0.5642, 0.5047, 0.1885], ["O", 0.993, 0.3715, 0.0037], ["O", 0.8666, 0.6342, 0.8245], ["O", 0.5934, 0.8073, 0.8576], ["O", 0.2285, 0.1562, 0.261], ["O", 0.5593, 0.0497, 0.8976], ["O", 0.7977, 0.0307, 0.1863], ["O", 0.7306, 0.3938, 0.527], ["O", 0.61, 0.7544, 0.1141], ["Ho", 0.6555, 0.1588, 0.0665], ["O", 0.8208, 0.8434, 0.9356], ["O", 0.0677, 0.1105, 0.0183], ["Ho", 0.9416, 0.9656, 0.0414], ["Ho", 0.7303, 0.6789, 0.9667], ["O", 0.4613, 0.1112, 0.4816], ["O", 0.6073, 0.6272, 0.6073], ["Ho", 0.3014, 0.5278, 0.4055], ["O", 0.7324, 0.2598, 0.2498], ["O", 0.2011, 0.6944, 0.2957], ["O", 0.7158, 0.7319, 0.3524], ["O", 0.8587, 0.6627, 0.1163], ["O", 0.9565, 0.6868, 0.3408], ["O", 0.2173, 0.2916, 0.0504], ["O", 0.5508, 0.0079, 0.1486], ["Al", 0.216, 0.695, 0.6074], ["Ho", 0.1353, 0.4066, 0.6646], ["O", 0.4991, 0.2531, 0.17], ["O", 0.3113, 0.0541, 0.0329], ["Ho", 0.4194, 0.0805, 0.2774], ["O", 0.212, 0.9841, 0.7621], ["Al", 0.4776, 0.5432, 0.621], ["O", 0.777, 0.3118, 0.0225], ["Al", 0.8247, 0.646, 0.2692], ["Al", 0.4556, 0.3987, 0.1336], ["Ho", 0.5459, 0.7698, 0.4869], ["Al", 0.5029, 0.4643, 0.8554], ["O", 0.7421, 0.1103, 0.4462], ["O", 0.4218, 0.4629, 0.9911], ["O", 0.9524, 0.1987, 0.3051], ["O", 0.3866, 0.7194, 0.1059], ["Al", 0.5395, 0.1634, 0.7923], ["O", 0.9935, 0.3413, 0.5448], ["O", 0.1602, 0.7626, 0.9983], ["Ho", 0.6769, 0.8921, 0.2358], ["Ho", 0.0338, 0.9736, 0.6537], ["O", 0.6544, 0.5101, 0.8766]]}, "run_times": ["r²SCAN and HSE06 on the channel's crystal in our DFT code (8 atoms): 9 s on 16 vCPUs (AMD EPYC).", "melt, quench and vibrations of the glass with PET-MAD, 6 runs (105 atoms): 2,509 to 5,559 s each on 4 vCPUs (AMD EPYC).", "r²SCAN relaxation of the glass in our DFT code, 6 runs (105 atoms): 148 to 268 s each on 16 vCPUs (AMD EPYC, Intel Xeon).", "levels of the glass in our DFT code, once with HSE06 and twice with dielectric-dependent PBE0, 6 runs (105 atoms): 164 to 646 s each on 16 vCPUs (AMD EPYC, Intel Xeon).", "melt and quench of the insulator on the channel with PET-MAD, 10 runs (235 atoms): 558 to 3,200 s each on 16 vCPUs (AMD EPYC, Intel Xeon).", "r²SCAN relaxation of the stack in our DFT code, 10 runs (235 atoms): 97 to 312 s each on 16 vCPUs (AMD EPYC, Intel Xeon)."]}